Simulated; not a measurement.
{"formula": "Sc6WTe2", "space_group": "P-62m", "property": "optical response and colour of a metal", "method": {"name": "r²SCAN", "program": "dft", "known_error": "In our tests on 21 metals, its reflectance near 633 nm missed the measured one by 4 percentage points in the median, but by 19 to 28 in copper, TiN and AuAl₂, and in an earlier test by 38 in VN."}, "notes": ["The spectrum is that of independent particles, without local fields or spin–orbit coupling. The free electrons' damping isn't calculated, but taken as 0.1 eV. The transitions between bands are smeared by 0.1 eV, and their lifetimes, which would smooth peaks and dips, are left out.", "A reflectance is a flat surface's at normal incidence, and the colour is that of its mirror reflection in daylight. They and ε are means over polarisations. The film is free-standing and has that mean ε, and the sunlight is AM1.5G. The sphere is far smaller than the wavelength, and a value for a range is a mean over photon energy. The dip is the lowest clear local minimum from 390 to 750 nm, and its place is only rough.", "The lowest plasmon is taken as the first energy at which ε₁ rises through zero with an ε₂ under 2, or under 5 if that zero is sharp. The strongest peak of energy loss can lie far higher. Over 8 eV ε₁ often grazes zero, so the plasmon can be many eV wide, and another zero could have counted. Its energy hasn't been tested against measurement."], "structure": {"cell": {"a": 7.663, "c": 4.063}, "sites": [["Sc", "3f", 0.3877, 0, 0], ["Sc", "3g", 0.7655, 0, 0.5], ["W", "1a", 0, 0, 0], ["Te", "2d", "1/3", "2/3", 0.5]], "relaxed_in": "r²SCAN", "starting_structure": "a calculated one from the Alexandria database"}, "values": {"unscreened_plasma_energy_of_free_electrons_eV": 2.02, "least_unscreened_plasma_energy_over_polarisations_eV": 1.9, "polarisation_of_plasmon_and_onset": "along c", "lowest_plasmon_eV": 15.65, "interband_onset_eV": null, "reflectance_percent": {"450 nm": 46, "550 nm": 49, "633 nm": 56, "650 nm": 56}, "permittivity_at_633_nm": {"ε1": 0.03, "ε2": 24}, "dip_in_reflectance": {"wavelength_nm": 520, "reflectance_percent": 44}, "interband_ε2": {"0.5 eV": 36, "0.75 eV": 43, "1 eV": 25, "1.25 eV": 23, "1.5 eV": 21, "2 eV": 24, "3 eV": 11, "5 eV": 8.3}, "colour_CIELAB": {"L*": 77, "a*": 7, "b*": 6, "C*": 9}, "sunlight_absorbed_by_an_opaque_piece_percent": 48, "daylight_through_a_10_nm_film_percent": 29, "width_of_hyperbolic_range_eV": 0.0, "absorption_of_a_small_sphere_in_water_um2_per_um3": {"400 to 700 nm": 18, "700 to 1350 nm": 5.0}, "mean_interband_ε2_from_800_to_2500_nm": 30}, "ground_state": {"method": "r²SCAN", "program": "dft", "energy_above_hull_meV_per_atom": 30, "magnetic_order": "none"}, "notes_on_the_results": {"notes": ["The free electrons' plasma energy is 2.02 eV (1.9 across c and 2.2 along c). The plasmon is given for light polarised along c, where the crystal conducts best. That polarisation's ε₁ first rises through zero at 0.28 eV, but with an ε₂ of 50 that is too damped to count as a plasmon. The lowest zero that is sharp, or has little loss, is the plasmon at 15.65 eV.", "Up to 8 eV, the mean ε₂ of the transitions between bands has local peaks of 46 at 0.7 eV, 26 at 1.8 eV and 12 at 4.4 eV. For light polarised along c, the ε₂ of the transitions between bands is already over 1 at 0.3 eV, the lowest energy that is looked at, so no onset is given. A clear window, in which it stays under 1 just above the plasmon, is looked for only where the plasmon lies under 5 eV.", "At 633 nm, by axis, ε is 0.63 + 25i across c and −1.2 + 21i along c.", "Between 0.5 and 5 eV, a small sphere of it in water absorbs with its most prominent peak at 3.58 eV, where its cross-section for each volume is 39 μm² per μm³ and ε is −1.3 + 7.5i for the polarisation that absorbs most. By 5 eV that cross-section has risen further, to 56. The sphere's plasmon needs ε₁ near −3.5 and a small ε₂.", "From 3.05 eV to 3.67 eV, ε₁ is negative for one polarisation and positive for another, and that is the widest of several such stretches. But to count as hyperbolic it has to be larger in size than ε₂ in both, and no such range is 0.05 eV wide. Within that stretch it comes nearest at 3.38 eV, where ε is 1.7 + 9.1i across c and −2.0 + 11i along c."]}, "run_times": {"this_property": ["r²SCAN single point with independent-particle optics (9 atoms, 396 k-points, 151 bands, k·p interpolation between the k-points): 2.1 min on 4 vCPUs (AMD EPYC)."]}}